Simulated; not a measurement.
{"formula": "GeTe", "space_group": "Cmcm", "property": "effective masses", "method": {"name": "r²SCAN+rVV10 without spin–orbit coupling or phonons, as the bare bands' conductivity masses, averaged over each edge's carriers at 300 K", "program": "The DFT code and BoltzTraP2 26.3.1"}, "notes": ["The layers lie in the ac plane.", "A carrier's mass is the harmonic mean over directions.", "The distance to the next band is the least at one k-point, among the states within 0.1 eV of the edge.", "Spin–orbit coupling on its heavy atoms can change the masses markedly.", "Coordinates of k are in the reciprocal axes of the conventional cell."], "caution": "Some of these results are doubtful; see the notes after them.", "structure": {"cell": {"a": 4.216, "b": 12.279, "c": 4.269}, "sites": [["Ge", "4c", 0, 0.1479, 0.25], ["Te", "4c", 0, 0.3675, 0.25]], "relaxed_in": "r²SCAN+rVV10", "starting_structure": "a calculated one from the Open Quantum Materials Database"}, "values": {"electron_mass_mₑ": 0.13, "electron_masses_by_direction_mₑ": {"along c": 0.06, "along a": 0.16, "along b": 1.1}, "electron_mass_within_layers_mₑ": 0.088, "electron_density_of_states_mass_mₑ": 0.43, "effective_density_of_conduction_states_at_300_K_per_cm3": 7e+18, "conduction_bottom_at": "near k = (0.43, 1, 0)", "distance_to_the_next_conduction_band_eV": 0.2, "hole_mass_mₑ": 0.075, "hole_masses_by_direction_mₑ": {"along c": 0.045, "along a": 0.058, "along b": 1.8}, "hole_mass_within_layers_mₑ": 0.05, "hole_density_of_states_mass_mₑ": 0.52, "effective_density_of_valence_states_at_300_K_per_cm3": 9.3e+18, "valence_top_at": "near k = (0.38, 0.18, 0)", "distance_to_the_next_valence_band_eV": 0.83}, "measured": ["Measured on GeTe (R3m): hole mass 0.3 m_e (2e+20 carriers per cm³, density-of-states)."], "ground_state": {"method": "r²SCAN+rVV10", "program": "dft", "energy_above_hull_meV_per_atom": 83, "magnetic_order": "none"}, "notes_on_the_results": {"notes": ["The gap of these bands, 0.21 eV, is well under HSE06's with spin–orbit coupling, 0.42, so a light band's mass is probably too light.", "The interpolation failed our checks on a uniform k-mesh of 480 points, so these masses are from one of 1,344, with any finer points near the band edges.", "The remaining notes are on the crystal's structure and ground state.", "The crystal lies 83 meV per atom above another structure of this formula, one from Alexandria in space group R-3m.", "Another structure of this formula, one from the Materials Project in space group R3m, lies 58 meV per atom below the crystal.", "In r²SCAN+rVV10, a gap as narrow as this crystal's is often half the real one, or less."], "on_the_method": {"known_error": "These bands' gap is far from HSE06's, which our tests don't cover, and a light band's mass can then be off by a factor of two or more."}}, "run_times": {"this_property": ["r²SCAN+rVV10 single point with band energies, 10 runs (4 atoms, 216 k-points): from 6 s (bands at 1 k-point) to 15 s (bands at 278 k-points) on 4 vCPUs (AMD EPYC), summing to 1.8 min.", "r²SCAN+rVV10 single point with band energies, 2 runs (4 atoms, 216 k-points): 8 s (bands at 760 k-points) and 8 s (bands at 743 k-points) on 16 vCPUs (AMD EPYC).", "BoltzTraP2, band interpolation and Boltzmann transport (4 atoms, 5 bands, 581 irreducible k-points): 10 s on 4 vCPUs (AMD EPYC).", "BoltzTraP2, band interpolation and Boltzmann transport (4 atoms, 5 bands, 1,691 irreducible k-points): 29 s on 32 vCPUs (AMD EPYC).", "Together these used 27 vCPU-minutes."]}}